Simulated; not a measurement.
{"formula": "Ca3Au2Pb3", "space_group": "P-62m", "property": "orbital make-up of the electronic states", "method": {"name": "r²SCAN, with Löwdin's projections of the states", "program": "our DFT code", "known_error": "In our tests on 61 crystals, our DFT code and VASP agreed within 0.05 eV on a centre and 1 point on a share nine times in ten, but another choice of orbitals often changes a share by 10 to 60% of itself, and typically moves a centre by 0.1 eV, or by 0.3 for an early metal's d and 0.7 for a metal's p."}, "notes": ["Our DFT code projects the states on free atoms' orbitals, made orthogonal by Löwdin's method, and our own script averages over energy, so counts and shares are approximate.", "A shell's centre is the mean energy of the middle 80% of its filled states, over all its element's atoms, and its marks are the means around their 10% and 90% points. Its count includes its share of the bonds, so a formally empty shell has one too.", "Energies are from the Fermi level, and states are counted down to −12 eV, or −17 for Pb 6s and Pb 6p. A shell may have gaps between its marks, so its centre is a mean and needn't be a level. Weight in a distant band can pull a mark far out, and the centre too.", "Densities of states are of both spins, and are converged to about 5%, except beside narrow peaks and in dips. Those at the Fermi level are averaged over about 0.1 eV, so beside a steep edge they take in its tail.", "The rest of the states lies in shells that aren't named, such as most elements' outer s, or in no orbital, as between the atoms. Most metals' empty p shells aren't projected on, so their neighbours' counts and shares take in part of that weight.", "The empty d shell of Ca is projected on for the shares, and not for the counts.", "The d shell of Ca is wide enough to take in part of the neighbours' states, so its weight at the Fermi level can be too high.", "These states are calculated without spin–orbit coupling, which would split Au 5d and Pb 6p."], "structure": {"cell": {"a": 8.103, "c": 3.736}, "sites": [["Ca", "3f", 0.3967, 0, 0], ["Au", "2d", "1/3", "2/3", 0.5], ["Pb", "3g", 0.7483, 0, 0.5]], "relaxed_in": "r²SCAN", "starting_structure": "a calculated one from the Alexandria database"}, "values": {"filled_shells": {"Au 5d": {"electrons_per_atom": 9.8, "centre_eV": -4.83, "lower_mark_eV": -5.2, "upper_mark_eV": -4.3}, "Pb 6s": {"electrons_per_atom": 1.8, "centre_eV": -8.55, "lower_mark_eV": -9.9, "upper_mark_eV": -4.0}, "Pb 6p": {"electrons_per_atom": 3.1, "centre_eV": -2.1, "lower_mark_eV": -5.4, "upper_mark_eV": -0.5}}, "states_at_the_fermi_level_per_eV_per_atom": 0.46, "mean_states_per_eV_per_atom_in_ranges_from_the_fermi_level": {"−1.5 to 0 eV": 0.45, "−0.3 to 0 eV": 0.37, "0 to 0.3 eV": 0.53, "0 to 1.5 eV": 0.46}, "shares_at_the_fermi_level_percent": {"Pb 6p": 38, "Ca 3d": 31, "Pb 6s": 4, "Au 5d": 2, "the rest": 25}, "states_at_the_fermi_level_per_eV_per_atom_of_its_element": {"Ca 3d": 0.38, "Au 5d": 0.035, "Pb 6s": 0.044, "Pb 6p": 0.47}}, "ground_state": {"method": "r²SCAN", "program": "our DFT code", "energy_above_hull_meV_per_atom": 3, "magnetic_order": "none"}, "notes_on_the_results": {"notes": ["Within 1.5 eV of the Fermi level the density of states, per eV and atom and averaged over about 0.1 eV, is highest (0.69) at −1.40 eV. It stays above half of that from −2.28 to −0.78 eV, which reaches beyond those 1.5 eV. Within 1.5 eV of the Fermi level it is lowest (0.34) at −0.75 eV."]}, "run_times": {"this_property": ["Our DFT code, r²SCAN single point with density of states, 2 runs (8 atoms, 250 k-points, 1,800-point k-mesh for the density of states): 12 to 44 s each on 16 vCPUs.", "Of these, the runs added for the analysis of the shells (methods run: r²SCAN) used 12 vCPU-minutes.", "Of these, the runs added for the analysis of the Fermi level (methods run: r²SCAN) used 3.2 vCPU-minutes.", "A calculation may also rest on runs that weren't added for it."]}}